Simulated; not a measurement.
{"formula": "ZrSe2S", "space_group": "P2_1/m", "property": "lattice thermal conductivity", "of": {"temperature_K": 600}, "method": {"name": "the phonons' Boltzmann equation with three-phonon, four-phonon and isotope scattering, and wave-like tunnelling between branches, on forces from r²SCAN+rVV10", "program": "The DFT code, phono3py 4.13 and FourPhonon 1.3, with our own scripts for the force constants", "known_error": "In our test of r²SCAN+rVV10 near 300 K on 14 crystals of layers or chains, and none of molecules, it was typically a factor of 1.4 from the measured value, and mostly too high."}, "notes": ["Se and S are ordered here on sites with like surroundings, over which a real sample may mix them at random. The conductivity is the ordered model's. Scattering by disorder is left out, so the disordered alloy's may be several times lower, above all where it mixes unlike masses.", "The conductivity is a mean over directions, for the perfect lattice as it is at 0 K, whether or not that survives to this temperature.", "The force constants were fitted to the forces in 178 randomly displaced supercells, with Born charges found by perturbation theory with r²SCAN.", "Across weak bonds the value is the least sure: in three layered crystals, other random supercells moved it by 11 to 24%, and the ratio of the best direction to the worst by up to 37%.", "The strongest bonds set the cubic forces' share, which says little of a loosely held atom.", "The carriers' medians are weighted by the heat that each mode carries, and that of the free path needn't be the product of the other two. These medians follow whichever modes still carry the heat, so more scattering can raise them.", "The carriers' speed along a direction is only its part that way, and the figures that name no direction are of the mean.", "Branches are counted from the lowest at each wavevector.", "The phonons' mesh has 1,309 wavevectors, and a listed mode's share of the heat is that of all its equivalent wavevectors together. The modes nearest Γ also stand for the longer waves that the mesh misses, so their shares, and those of the lowest frequencies, depend on the mesh.", "Tunnelling between branches is in the conductivity, and is left out of the shares of the heat and of the medians.", "An element's sites are numbered in the order in which the structure lists them.", "Wavevectors q are in the reciprocal axes of the conventional cell."], "caution": "The crystal's structure or ground state is in some doubt; see the notes after the results.", "structure": {"cell": {"a": 5.348, "b": 3.731, "c": 9.308, "beta": 97.83}, "sites": [["Zr", "2e", 0.2093, 0.25, 0.3384], ["Se", "2e", 0.6317, 0.25, 0.8476], ["Se", "2e", 0.7345, 0.25, 0.4441], ["S", "2e", 0.0372, 0.25, 0.8178]], "relaxed_in": "r²SCAN+rVV10", "starting_structure": "a calculated one from the Open Quantum Materials Database"}, "values": {"conductivity_W_per_m_K": 3.4, "conductivity_by_axis_W_per_m_K": {"a": 3.0, "b": 6.5, "c": 0.69}, "principal_conductivities_W_per_m_K": [0.67, 3.0, 6.5], "isotopically_pure_conductivity_W_per_m_K": 3.4, "conductivity_in_100_nm_grains_W_per_m_K": 2.3, "conductivity_by_axis_within_one_100_nm_grain_W_per_m_K": {"a": 2.0, "b": 4.6, "c": 0.39}, "frequency_below_which_heat_is_carried_in_100_nm_grains_cm-1": {"50%": 58, "90%": 134}, "percent_of_heat_by_the_lowest_three_branches_in_100_nm_grains": 70, "lattice_thermal_diffusivity_mm2_per_s": 1.9, "isochoric_heat_capacity_MJ_per_m3_K": 1.77, "heat_carriers": {"median_free_path_nm": 29, "median_speed_km_per_s": 2.3, "median_lifetime_ps": 11, "percent_of_heat_capacity_that_carries_half_the_heat": 1.3}, "heat_carriers_along_the_best_direction": {"median_speed_km_per_s": 2.1, "median_lifetime_ps": 9.0, "percent_of_heat_capacity_that_carries_half_the_heat": 1.1}, "heat_carriers_along_the_worst_direction": {"median_speed_km_per_s": 1.6, "median_lifetime_ps": 46, "percent_of_heat_capacity_that_carries_half_the_heat": 0.06}, "frequency_below_which_heat_is_carried_cm-1": {"50%": 44, "90%": 113}, "percent_of_heat_by_frequency_cm-1": {"0 to 20": 14, "20 to 40": 32, "40 to 60": 20, "60 to 80": 14, "80 to 100": 7, "100 to 120": 4, "120 to 140": 2, "140 to 160": 2, "over 160": 5}, "percent_of_heat_by_branch": {"1": 23, "2": 26, "3": 30, "4": 6, "5": 3, "6": 2, "7 to 24": 11}, "modes_that_carry_the_most_heat": [{"branch": 3, "at": "q = (0, 1/17, 0)", "equivalent_wavevectors": 2, "frequency_cm-1": 28, "speed_km_per_s": 5.2, "lifetime_ps": 65, "percent_of_heat": 3.4}, {"branch": 2, "at": "q = (1/11, 0, 0)", "equivalent_wavevectors": 2, "frequency_cm-1": 14, "speed_km_per_s": 2.4, "lifetime_ps": 220, "percent_of_heat": 2.7}, {"branch": 3, "at": "q = (0, 1/17, 1/7)", "equivalent_wavevectors": 4, "frequency_cm-1": 31, "speed_km_per_s": 4.7, "lifetime_ps": 36, "percent_of_heat": 2.6}, {"branch": 3, "at": "q = (1/11, 1/17, 0)", "equivalent_wavevectors": 4, "frequency_cm-1": 34, "speed_km_per_s": 4.5, "lifetime_ps": 37, "percent_of_heat": 2.6}, {"branch": 2, "at": "q = (0, 1/17, 0)", "equivalent_wavevectors": 2, "frequency_cm-1": 13, "speed_km_per_s": 2.5, "lifetime_ps": 200, "percent_of_heat": 2.3}, {"branch": 3, "at": "q = (1/11, 1/17, −1/7)", "equivalent_wavevectors": 4, "frequency_cm-1": 36, "speed_km_per_s": 4.2, "lifetime_ps": 31, "percent_of_heat": 1.8}, {"branch": 3, "at": "q = (0, 0, 1/7)", "equivalent_wavevectors": 2, "frequency_cm-1": 15, "speed_km_per_s": 2.9, "lifetime_ps": 84, "percent_of_heat": 1.3}, {"branch": 3, "at": "q = (1/11, 1/17, 1/7)", "equivalent_wavevectors": 4, "frequency_cm-1": 37, "speed_km_per_s": 4.1, "lifetime_ps": 25, "percent_of_heat": 1.2}], "heat_capacity_weighted_anharmonic_linewidth_percent_of_frequency": 2.8, "cubic_forces_at_classical_thermal_displacements_percent_of_harmonic": 24, "four_phonon_percent_of_heat_carrying_phonons_scattering": 13, "tunnelling_percent_of_conductivity": 4}, "ground_state": {"method": "r²SCAN+rVV10", "program": "dft", "energy_above_hull_meV_per_atom": 40, "magnetic_order": "none"}, "notes_on_the_results": {"notes": ["The direction of the lowest principal value lies 2° from the normal to a and b.", "The conductivity would be 18% higher without four-phonon scattering, and 3% lower in the relaxation-time approximation.", "Our own correction for the longest sound waves, which phono3py's mesh samples poorly, gives 11% of the conductivity.", "The grains' walls are taken to scatter every phonon. The conductivity in grains includes 0.12 W/(m K) of tunnelling, which was calculated again with the walls' scattering added to the modes' widths. The values by axis within one grain include tunnelling.", "Tunnelling isn't calculated again for the mean values without four-phonon scattering and with one isotope of each element, but is held at 0.12 W/(m K).", "By the fitted force constants, the lowest optical mode at Γ is 63 cm⁻¹, moving the atoms mostly along a, with 69% of its kinetic energy on Se (66% on Se1), 20% on S and 11% on Zr; and the lowest mode of the waves that double the cell, at q = (0, 0, 1/2), is 21 cm⁻¹, moving the atoms mostly along a, with 56% of its kinetic energy on Se (30% on Se2 and 26% on Se1), 33% on Zr and 11% on S. Under 40 cm⁻¹ the fit can be off by tens of cm⁻¹, and can hide a weak instability. A mode can be low because its atoms are heavy, so these shares needn't show which atom is held most loosely.", "A separate calculation of its harmonic spectrum, by frozen waves, found no imaginary mode at its own wavevectors.", "The remaining notes are on the crystal's structure and ground state.", "The crystal lies 40 meV per atom above another structure of this formula, one from OQMD in space group P2_1/m too but with its atoms arranged differently.", "At its size, the gap in r²SCAN+rVV10 is typically 20 to 40% too narrow, by our tests, and can be under half the real one."]}, "run_times": {"this_property": ["Drawing of randomly displaced supercells: 1 s on 4 vCPUs (AMD EPYC).", "r²SCAN+rVV10 single point, 138 runs: from 7 s (32 atoms, 2×2×2 k-mesh) to 20 s (40 atoms, 18 k-points) on 16 vCPUs (AMD EPYC), summing to 27 min.", "r²SCAN+rVV10 single point, 44 runs (24 atoms): from 14 s (10 k-points) to 26 s (12 k-points) on 4 vCPUs (AMD EPYC), summing to 14 min.", "r²SCAN DFPT permittivity and Born charges with their ground state (8 atoms, 126 k-points, 540-point k-mesh for the density and further k-points of its own for the field's response): 66 s on 16 vCPUs (AMD EPYC).", "phono3py and FourPhonon, phonon Boltzmann transport with three-phonon scattering and randomly sampled four-phonon processes, after a fit of force constants to given forces (8 atoms, 1,309 three-phonon q-points): 6.1 min on 16 vCPUs (AMD EPYC).", "Together these used 10 vCPU-hours."]}}